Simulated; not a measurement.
{"formula": "PbAu3O6", "space_group": "C2/m", "property": "relaxed structure and formation energy", "method": {"name": "r²SCAN", "program": "dft", "known_error": "On oxides and halides in our tests, it missed measured formation enthalpies by 0.07 eV per atom and volumes by 1% on average. Its competing phases and elements may have used any of our builds. Put on one zero, their energies agreed within 0.13 meV per atom in nine of ten, but about one magnetic run in fifty ended in another state."}, "notes": ["A learned potential took the relaxation's first steps, and DFT finished it. No distortion of lower symmetry was looked for, except any that an order of spins or orbitals brings, so the crystal may be unstable against one.", "In our tests the cohesive energies of 22 transition metals missed by 0.4 eV per atom on average, and a compound carries its elements' errors in proportion.", "Without spin–orbit coupling, which lowers free atoms of Tl, Pb, Bi and Po, the cohesive energy is too high.", "A label such as Au1 counts that element's sites, in the structure's order.", "The formation energy is relative to fcc Pb, fcc Au and O₂ molecules.", "Our list of phases has no other structure of this formula, so none was compared.", "Without a U, r²SCAN can turn an insulating oxide or halide with moments into a metal.", "r²SCAN can give a metal moments that are too large, or that the real one lacks, and can choose the wrong order."], "caution": "Some of these results are doubtful; see the notes after them.", "structure": {"cell": {"a": 10.499, "b": 6.885, "c": 4.138, "beta": 99.64}, "sites": [["Pb", "2a", 0, 0, 0], ["Au", "2b", 0, 0.5, 0], ["Au", "4f", 0.25, 0.25, 0.5], ["O", "4i", 0.1535, 0, 0.5418], ["O", "8j", 0.1296, 0.2906, 0.0814]], "relaxed_in": "r²SCAN", "before_relaxation": {"source": "a calculated one from the Alexandria database", "space_group": "C2/m", "cell": {"a": 10.758, "b": 6.982, "c": 4.232, "beta": 101.35}, "sites": [["Pb", "2a", 0, 0, 0], ["Au", "2b", 0, 0.5, 0], ["Au", "4f", 0.25, 0.25, 0.5], ["O", "4i", 0.1523, 0, 0.537], ["O", "8j", 0.1299, 0.2901, 0.0738]]}}, "values": {"formation_energy_eV_per_atom": -0.402, "energy_above_hull_meV_per_atom": 49, "cohesive_energy_eV_per_atom": 3.42, "band_gap_eV": 0.0, "states_at_fermi_level_per_eV_per_atom": 0.09, "unenhanced_sommerfeld_coefficient_mJ_per_K2_per_mol_of_atoms": 0.2, "density_g_per_cm3": 10.07, "volume_Å3_per_atom": 14.74, "magnetic_order": "antiferromagnetic", "kind_of_order_is_decided_in_this_method": true, "net_moment_μB_per_formula_unit": 0.0, "formation_energy_with_spin_orbit_eV_per_atom": -0.4, "band_gap_with_spin_orbit_eV": 0.0, "states_at_fermi_level_with_spin_orbit_per_eV_per_atom": 0.1, "dimensions_of_bonding": 3, "is_polar": false, "nearest_neighbours_Å": {"Au–O": 1.97, "Pb–O": 2.41}, "neighbours": {"Pb": "8 O (4 at 2.41, 2 at 2.53 and 2 at 2.69 Å) [PbO₈ cube]", "Au1": "4 O at 1.97 Å [AuO₄ square, angles 86 to 94°]", "Au2": "4 O (2 at 1.99 and 2 at 2.02 Å) [AuO₄ square, angles 87 to 93°]", "O1": "2 Au at 2.02 Å (117° apart) and 2 Pb at 2.53 and 2.69 Å", "O2": "2 Au at 1.97 and 1.99 Å (125° apart) and 1 Pb at 2.41 Å"}, "shortest_distances_of_other_pairs_Å": {"Pb–Au": 3.44, "Au–Au": 3.44}, "lowest_mixture_of_other_formulas": [{"formula": "PbAu2O4", "space_group": "I4_1/a", "share_of_atoms": 0.7, "formation_energy_eV_per_atom": -0.591, "structure_is_from": "OQMD"}, {"formula": "Au2O3", "space_group": "Fdd2", "share_of_atoms": 0.25, "formation_energy_eV_per_atom": -0.144, "structure_is_from": "the Materials Project"}, {"formula": "O2", "space_group": "C2/m", "share_of_atoms": 0.05, "formation_energy_eV_per_atom": -0.028, "structure_is_from": "the Materials Project"}], "energy_above_that_mixture_meV_per_atom": 49}, "notes_on_the_results": {"notes": ["The values with spin–orbit coupling rest on a further run, with no atom moved and the spins started along c. All the others leave it out. The coupling's change in the states at the Fermi level is only rough, above all near a band's edge, since its tetrahedra aren't corrected for the bands' curvature.", "The hull is built from a list of measured and predicted phases of these elements, in the same method. Most of those were relaxed by a learned potential and then loosely by DFT, which in a few left the potential's cell as it was. Unlike the crystal, the competing phases and elements weren't searched for opposed orders of spins that no one atom holds, which could lower some of them.", "The states at the Fermi level are averaged over about 0.1 eV. Its bands overlap so little that this average may be what gives it most of them, so they and the Sommerfeld coefficient are only rough.", "Through its 8 O, Pb shares edges with 2 Pb and 6 Au, and corners with 4 Au. Through its 4 O, Au1 shares edges with 2 Pb, and corners with 4 Au (Au–O–Au 125°). Through its 4 O, Au2 shares edges with 2 Pb, and corners with 2 Pb and 4 Au (Au–O–Au 117 to 125°).", "The relaxed crystal is itself among the listed phases, one from Alexandria.", "Each spin is spread over several atoms or lies between them. The spin density's absolute value adds up to 0.90 μB per formula unit, and the moments within atomic spheres, without their signs, to 0.69. The state that counts as parallel spins has a net moment of 0.81 μB per formula unit.", "Any gap is under 0.05 eV, as the valence and conduction bands touch or nearly do. They are at most 0.04 eV apart.", "With spin–orbit coupling any gap is at most 0.03 eV."]}, "run_times": {"relaxation_and_ground_state": ["The learned potential PET-MAD, first guess at the structure, which DFT may not use (10 atoms): 12 s on 4 vCPUs (AMD EPYC).", "r²SCAN single point, 9 runs: from 5 s (10 atoms, 147 k-points, light settings) to 58 s (20 atoms, 72 k-points, spin-polarised, light settings) on 4 vCPUs, summing to 3.3 min.", "r²SCAN relaxation, 3 runs (10 atoms): from 39 s (640 k-points, 2 steps) to 2.0 min (288 k-points, spin-polarised, 9 steps) on 4 vCPUs (Intel Xeon), summing to 3.7 min.", "r²SCAN relaxation (10 atoms, 640 k-points, spin-polarised, 2 steps): 4 s on one H100 GPU.", "r²SCAN single point, 14 runs (spin-polarised): from 10 s (10 atoms, 120 k-points, light settings) to 3.9 min (20 atoms, 320 k-points) on 4 vCPUs (Intel Xeon), summing to 17 min.", "r²SCAN single point, 2 runs (20 atoms, 320 k-points, spin-polarised): 2.2 to 6.8 min each on 16 vCPUs (Intel Xeon).", "r²SCAN relaxation (20 atoms, 320 k-points, spin-polarised, 5 steps): 41 s on 16 vCPUs (Intel Xeon).", "r²SCAN single point with band energies (20 atoms, 320 k-points, bands at 208 k-points, spin-polarised): 2.0 min on 16 vCPUs (Intel Xeon).", "r²SCAN single point with band energies, 2 runs (20 atoms, 320 k-points, spin-polarised): 3.5 min (bands at 15 k-points) and 4.6 min (bands at 35 k-points) on 4 vCPUs (Intel Xeon).", "r²SCAN single point with density of states (20 atoms, 75 k-points, 600-point k-mesh for the density of states, spin-polarised): 2.1 min on 4 vCPUs (Intel Xeon).", "r²SCAN+SOC single point with density of states (20 atoms, 75 k-points, 600-point k-mesh for the density of states): 8.7 min on 16 vCPUs (Intel Xeon).", "r²SCAN+SOC single point with band energies (20 atoms, 75 k-points, bands at 12 k-points): 10 min on 4 vCPUs (Intel Xeon).", "Together these used 8.4 vCPU-hours and 4 s of an H100."]}}